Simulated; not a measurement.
{"formula": "Sr2FeZrO6", "space_group": "P4/mmm", "property": "magnetic ordering temperature, exchange couplings and magnons", "method": {"name": "r²SCAN linear response, with a classical Monte Carlo", "program": "The DFT code and UppASD 6.0.2"}, "notes": ["These values belong to the calculated collinear order, which may well not be the real one, and another order would have others.", "The spins are turned slightly, with all the electrons free to relax, and the energy is mapped on E = −Σ J e·e over pairs of unit vectors, so a positive J favours parallel spins.", "The response leaves out the U with which the crystal was relaxed.", "The model leaves out anisotropy, which can hold a collinear order against a small gain.", "The Curie–Weiss temperature is much rougher than an ordering temperature, and can have the wrong sign where couplings compete.", "A coupling's neighbours are the number of such pairs that an atom of its first site has, on average.", "An element's sites are numbered as they come in the structure.", "The remaining notes are on the crystal's structure and ground state.", "r²SCAN+U can choose the wrong magnetic order, or give one to a crystal that really has none."], "caution": "Some of these results are doubtful; see the notes after them.", "values": {"curie_temperature_K": null, "mean_field_temperature_K": null, "curie_weiss_temperature_K": 508, "model_keeps_the_order": false, "magnon_bandwidth_meV": null, "mean_spins_with_what_they_induce_μB": {"Fe": 3.96}, "chief_couplings": [{"pair": "Fe–Fe", "distance_Å": 4.05, "neighbours": 4, "J_meV": 51.0}, {"pair": "Fe–Fe", "distance_Å": 5.73, "neighbours": 4, "J_meV": -2.4}, {"pair": "Fe–Fe", "distance_Å": 7.86, "neighbours": 2, "J_meV": 3.9}, {"pair": "Fe–Fe", "distance_Å": 8.11, "neighbours": 4, "J_meV": -17.1}, {"pair": "Fe–Fe", "distance_Å": 12.16, "neighbours": 4, "J_meV": -3.8}]}, "structure": {"cell": {"a": 4.054, "c": 7.864}, "sites": [["Sr", "2g", 0, 0, 0.2309], ["Fe", "1c", 0.5, 0.5, 0], ["Zr", "1d", 0.5, 0.5, 0.5], ["O", "2e", 0, 0.5, 0.5], ["O", "2f", 0, 0.5, 0], ["O", "2h", 0.5, 0.5, 0.2343]], "relaxed_in": "r²SCAN+U (U = 2.5 eV on Fe)", "starting_structure": "a calculated one from the Alexandria database"}, "ground_state": {"method": "r²SCAN+U", "program": "dft", "energy_above_hull_meV_per_atom": 52, "magnetic_order": "ferromagnetic"}, "notes_on_the_results": {"notes": ["An oxide or a halide without a gap is often a false metal, whose couplings can be far from the real crystal's.", "In this calculation it is a metal. The moment on O2 (0.13 μB) counts as induced, and not as a spin. Induced moments are by Hirshfeld's partitioning.", "All of one atom's couplings add up to: Fe +131 meV. The model fades them out between 12 and 24 Å, and each sum is of the faded ones, though the chief couplings are given whole.", "Cooled in UppASD, the model ends in a spiral with a period of about 20 Å, 12 meV per spin below this order. That gain is 14.9% of the cooled state's energy. In that state the Fe–Fe pairs at 4.05 Å that are parallel in this order have a mean cosine of +0.62, and the Fe–Fe pairs at 8.11 Å that are parallel in this order have a mean cosine of −0.22.", "In a classical Monte Carlo (UppASD) the cooled state orders at 211 K, against 590 K in mean field. Since that state isn't the collinear order that was calculated, neither of its temperatures is given as a value. Couplings from small turns may not hold so far from the calculated order, so they suggest only that turning some spins would lower it.", "The response is on a k-mesh of 864 points, with a smearing of 0.1 eV.", "A metal's distant couplings converge slowly. In our test on 142 metals of up to 16 atoms, by the force theorem, a k-mesh 1.5 times as fine, with the couplings faded out by 36 Å, changed the mean-field temperature by a median 1%. It changed those stiffnesses and magnon speeds that we would give as values by a median 3%, and one in ten by over 14%, and it reversed the order's stability against small turns in 9 of the metals.", "The remaining notes are on the crystal's structure and ground state.", "The Fe ions lie on a symmetry axis and, by a rough count from the net moment, may have their d level partly filled, and no run started from a Jahn–Teller distortion that alternates from ion to ion. So r²SCAN+U could have missed a gap that needs such a distortion, or an order of the orbitals or charges.", "The crystal comes out as a metal with its U, which suits insulators: a U favours moments, and an order of charges or orbitals that would open a gap can be missed."]}, "run_times": {"this_property": ["r²SCAN single point (10 atoms, 128 k-points, spin-polarised, light settings): 18 s on 4 vCPUs (Intel Xeon).", "r²SCAN single point with exchange couplings (10 atoms, 864 k-points, spin-polarised): 5.4 min on 4 vCPUs (Intel Xeon).", "UppASD, classical Heisenberg Monte Carlo temperature scan with the model's ground state (1 spin and 217 couplings per cell, supercells of some thousands of spins): 8.9 min on 2 vCPUs (AMD EPYC).", "Together these used 41 vCPU-minutes."]}}